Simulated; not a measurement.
{"capacitor": "A film of polar (Pca2₁) HfO₂ (001), 8 cation planes thick, at the polar bulk's lattice, between Mo(110) electrodes, with 1 O removed for each outermost cation at the top face", "model": "It's a periodic stack at 0 K, which starts as one domain with abrupt, coherent interfaces, though the search may move their outermost anions. One slab of the electrode joins the film's top to the next image's bottom, which shorts the capacitor. The cell's area is 78.5 Å², each plane has 6 of the film's cations, and the electrodes are strained onto it. Unless a change is named, the film starts stoichiometric, with each face ending in half of a plane of O, one for each outermost cation. Polarisation is counted from the cubic fluorite's, with every O kept between its two planes of cations.", "method": "Plane-wave PAW DFT in VASP 6.6.1 at 520 eV, with 2 irreducible k-points, Gaussian smearing of 0.15 eV and no spin. For each face the learned potential PET-MAD proposed structures, from a basin-hopping search of the registry and the outermost atoms' places, at one orientation of the electrode. Where it found several low ones, they were ranked by three DFT steps each, in a film of 6 cation planes whose middle was held as in the bulk. The whole stack's atoms and its third cell vector were then relaxed in r²SCAN+rVV10, with PET-MAD proposing the steps. Every other method is a single point on that structure. A barrier is the distance from the Fermi level to the film's band edge, extrapolated to its outermost cations along the straight line of the electrostatic potential at its middle's atoms, whose slope is the field. In a polar (001) fluorite that line is fitted with a tail from each face, which falls to 31% a plane, so its field is the one that the middle would have without the faces' distortions. r²SCAN+rVV10's edges are those of a crystal that repeats the film's middle, on a Γ-centred mesh and without spin–orbit coupling. Each other method's edges are those, moved by its difference from r²SCAN+rVV10 in the bulk. r²SCAN+rVV10, PBEsol, LDA and RPBE, whose gaps are too small, are each self-consistent in the whole stack, as is TASK, whose gap is wider. The values with HSE06's edges keep r²SCAN+rVV10's potential and Fermi level in the stack. The polarisation is the Berry phase of the crystal that repeats the middle, and the displacement field adds the electrons' response to the film's field, by PBEsol's optical permittivity. A layer's offset is null where it lacks a fifth or more of the bulk's anions. A contact is a pair within 1.2 times the sum of its covalent radii, and isn't a bond where anions lie between two metals.", "known_errors": "These ideal interfaces miss our marks against measured ones, which are rough, oxidised and full of defects. Our 52 barriers with HSE06's edges are a mean of 0.6 eV (28%) off, counting three that we couldn't calculate as wholly wrong, and their changes between electrodes 0.47 eV (94%), with 71% of signs right. In GaN the Fermi level always came out too near the valence band, by up to 1.2 eV. In our own tests, HSE06 in the whole stack differed from its edges alone by a mean of 0.15 eV, and by up to 0.7 (25%). An electrode twice as thick moved two stacks' barriers by up to 0.07 eV (3%), and Quantum ESPRESSO matched VASP's PBEsol barriers to a mean of 0.01 eV (under 1%). The barriers' changes on switching also miss our mark. Eight are a mean of 0.7 eV (130%) from measured ones, which is worse than guessing no change. SrRuO₃'s screening length on BaTiO₃ is 2.1 and 3.4 times two measured ones. An electrode twice as thick moved two stacks' changes by 0.05 eV (14 and 10%). The four built-in voltages that we checked against measurements were a mean of 1.3 V (about 190%) off, and two had the wrong sign. These energies have no measured values to be checked against. Faces of nearly the same energy can have very different barriers, and the search can miss a lower one. Between HfO₂, Hf₀.₅Zr₀.₅O₂ and ZrO₂ on one electrode, beyond the usual shift between those films, 30% of the barriers differed by over 0.25 eV (14% of their mean), and the worst by 2.5 eV, which can reverse the change on switching. So such a difference may come from the face that was found, and not from the film or electrode.", "numerical_checks": {"polarised_upwards": "The relaxation took 7 DFT points, and left a largest force of 0.026 eV/Å. With the faces' tails fitted, r²SCAN+rVV10's voltage across the film, as the top's barrier less the bottom's, is -1.08 V, where a plain line gives -1.14. A single point with spin ended with no moment over 0.05 µB. A finer k-mesh moves PBEsol's barriers by up to 0.026 eV (0.6% of its gap), and the voltage across the film from -0.925 to -0.972 V (by 5%).", "polarised_downwards": "The relaxation took 13 DFT points, and left a largest force of 0.016 eV/Å. With the faces' tails fitted, r²SCAN+rVV10's voltage across the film, as the top's barrier less the bottom's, is -0.74 V, where a plain line gives -0.52. A single point with spin ended with no moment over 0.05 µB. A finer k-mesh moves PBEsol's barriers by up to 0.028 eV (0.7% of its gap), and the voltage across the film from -0.700 to -0.673 V (by 4%)."}, "doubts": ["Some of these results are doubtful; see the notes after them."], "the_film's_bulk": {"lattice": "stress-free", "atoms_in_its_cell": 12, "that_cell's_r²SCAN+rVV10_edges_A": [5.221, 5.012, 5.035], "angles_deg": [90.0, 90.0, 90.0], "gaps_eV": {"r²SCAN+rVV10": 4.95, "PBEsol": 4.36, "LDA": 4.28, "RPBE": 4.54, "TASK": 5.82, "HSE06": 6.12}, "the_polar_phase's_r²SCAN+rVV10_polarisation_across_the_film_uC_per_cm2": 54.8, "its_PBEsol_optical_permittivity": 5.0}, "the_electrodes": {"crystal": "bcc Mo", "face": "Mo(110)", "r²SCAN+rVV10_bulk_a_b_c_A": [3.14, 3.14, 3.14], "principal_strains_to_fit_the_film_percent": [2.1, 0.3], "atomic_planes": 5, "atoms_in_its_first_plane": {"Mo": 11}}, "on_switching": {"about": "Each polarity has its own lowest interfaces, so these include any change in their bonding or registry, which a real electrode may not follow. The effective screening length is ε₀ times the barrier's change over the displacement field's, and is negative where that bonding outweighs the imperfect screening.", "the_bottom_electrode": {"electron_barrier_with_the_polarisation_pointing_away_less_towards_it_eV": {"r²SCAN+rVV10": -0.68, "PBEsol": -0.64, "LDA": -0.63, "RPBE": -0.65, "TASK": -0.74, "the_methods_agree_in_sign": "yes", "PBEsol_on_a_finer_k-mesh": -0.62}, "r²SCAN+rVV10_effective_screening_length_A": -0.058}, "the_top_electrode": {"electron_barrier_with_the_polarisation_pointing_away_less_towards_it_eV": {"r²SCAN+rVV10": 1.03, "PBEsol": 0.87, "LDA": 0.83, "RPBE": 0.93, "TASK": 1.23, "the_methods_agree_in_sign": "yes", "PBEsol_on_a_finer_k-mesh": 0.92}, "r²SCAN+rVV10_effective_screening_length_A": 0.088}, "built-in_voltage_as_the_top's_electron_barrier_less_the_bottom's_interpolated_to_no_displacement_field_V": {"r²SCAN+rVV10": -0.94, "PBEsol": -0.84, "LDA": -0.81, "RPBE": -0.87, "TASK": -1.09, "the_methods_agree_in_sign": "yes"}, "mean_of_the_two_electron_barriers_upwards_less_downwards_eV": {"r²SCAN+rVV10": -0.86, "PBEsol": -0.75, "LDA": -0.73, "RPBE": -0.79, "TASK": -0.99, "the_methods_agree_in_sign": "yes"}, "energy_polarised_upwards_less_downwards_J_per_m2": {"r²SCAN+rVV10": 0.46, "PBEsol": 0.37, "LDA": 0.34, "RPBE": 0.43, "the_methods_agree_in_sign": "yes", "PBEsol_on_a_finer_k-mesh": 0.36}, "r²SCAN+rVV10_voltage_on_the_top_electrode_that_would_make_both_equally_stable_to_first_order_V": -0.44}, "what_the_change_does": {"about": "These are against the same capacitor with no change. The changed face was searched afresh, so they include any change in its reconstruction or registry, which can outweigh a small change's own effect. The O goes to O₂ at 0 K, with no zero-point energy or correction of the molecule's binding.", "without_the_change": "It stays polar, with 105% of the bulk's polarisation across its middle.", "polarised_upwards": {"outcome": "It stays polar, with 81% of the bulk's polarisation across its middle.", "shift_of_the_top's_electron_barrier_eV": {"r²SCAN+rVV10": -1.75, "PBEsol": -1.55, "LDA": -1.51, "RPBE": -1.62, "TASK": -2.01, "the_methods_agree_in_sign": "yes"}, "energy_of_the_change_eV_for_each_atom_removed": {"r²SCAN+rVV10": 4.93, "PBEsol": 4.58, "LDA": 5.03, "RPBE": 4.05, "the_methods_agree_in_sign": "yes", "PBEsol_on_a_finer_k-mesh": 4.6}}, "polarised_downwards": {"outcome": "It stays polar, with 110% of the bulk's polarisation across its middle.", "shift_of_the_top's_electron_barrier_eV": {"r²SCAN+rVV10": -0.28, "PBEsol": -0.26, "LDA": -0.26, "RPBE": -0.26, "TASK": -0.31, "the_methods_agree_in_sign": "yes"}, "energy_of_the_change_eV_for_each_atom_removed": {"r²SCAN+rVV10": 4.56, "PBEsol": 4.27, "LDA": 4.75, "RPBE": 3.7, "the_methods_agree_in_sign": "yes", "PBEsol_on_a_finer_k-mesh": 4.31}}}, "polarised_upwards": {"outcome": "It stays polar, with 81% of the bulk's polarisation across its middle.", "between_the_outermost_cation_planes_A": 17.47, "barriers_at_the_bottom_and_top_eV": {"HSE06's edges on r²SCAN+rVV10's line-up": {"for_electrons": [2.13, 1.05], "for_holes": [3.95, 5.04]}, "r²SCAN+rVV10": {"for_electrons": [1.71, 0.62], "for_holes": [3.21, 4.29]}, "PBEsol": {"for_electrons": [1.46, 0.53], "for_holes": [2.87, 3.8]}, "LDA": {"for_electrons": [1.38, 0.49], "for_holes": [2.86, 3.76]}, "RPBE": {"for_electrons": [1.58, 0.59], "for_holes": [2.93, 3.92]}, "TASK": {"for_electrons": [2.14, 0.85], "for_holes": [3.64, 4.93]}, "PBEsol_on_a_finer_k-mesh": {"for_electrons": [1.48, 0.51], "for_holes": [2.85, 3.82]}}, "upward_field_in_the_film_MV_per_cm": {"r²SCAN+rVV10": -6.2, "PBEsol": -5.3, "LDA": -5.1, "RPBE": -5.6, "TASK": -7.4}, "r²SCAN+rVV10_in_the_middle": {"upward_polarisation_of_its_structure_at_no_field_uC_per_cm2": 44.3, "upward_displacement_field_uC_per_cm2": 41.6, "strain_across_the_film_percent": 0.4}, "r²SCAN+rVV10_cation_planes_from_the_bottom": {"height_A": [0.0, 2.49, 5.03, 7.55, 10.08, 12.61, 15.16, 17.47], "cations'_offset_above_their_layer's_anions_A": [null, 0.22, 0.24, 0.24, 0.24, 0.23, 0.22, null], "that_offset_in_the_bulk_A": [0.29, 0.29, 0.29, 0.29, 0.29, 0.29, 0.29, 0.29], "states_at_the_Fermi_level_per_eV_and_cation": [0.1, 0.0074, 0.00042, 5.7e-05, 0.00037, 0.0056, 0.053, 0.38], "nearest_phase_of_each_pair_of_neighbouring_layers": ["polar upwards", "polar upwards", "polar upwards", "polar upwards", "polar upwards", "polar upwards", "polar upwards, but distorted"], "cations'_mean_Bader_charge_e": [2.42, 2.66, 2.66, 2.66, 2.66, 2.65, 2.63, 1.83]}, "r²SCAN+rVV10_interfaces": {"bottom": {"outermost_cations_to_the_electrode's_first_plane_A": 2.75, "that_plane's_buckling_A": 0.29, "outermost_non-metals'_heights_beyond_those_cations_A": {"O": [1.08, 1.12, 1.16, 1.28, 1.28, 1.44]}, "contacts_from_the_film_to_the_electrode": [{"pair": "O–Mo", "per_nm2": 19.1, "shortest_and_mean_A": [2.07, 2.2]}, {"pair": "Hf–Mo", "per_nm2": 28.0, "shortest_and_mean_A": [2.91, 3.39]}], "Bader_charge_of_the_electrode's_nearer_half_e_per_nm2": 2.85, "outermost_non-metals'_mean_Bader_charges_e": {"O": -1.25}, "search": "PET-MAD relaxed 192 structures, and DFT tried 4. In J/m² over the chosen one they had 0.00, 0.05, 0.14, 0.19 in r²SCAN+rVV10, roughly, and 0.00, 0.03, 0.08, 0.10 on PET-MAD."}, "top": {"outermost_cations_to_the_electrode's_first_plane_A": 2.38, "that_plane's_buckling_A": 0.28, "contacts_from_the_film_to_the_electrode": [{"pair": "Hf–Mo", "per_nm2": 35.7, "shortest_and_mean_A": [2.67, 3.25]}], "the_film_is_reconstructed_here": "Its atoms under the outermost cations lie up to 0.7 Å from the bulk's sites.", "Bader_charge_of_the_electrode's_nearer_half_e_per_nm2": -4.75, "search": "Of 192 structures relaxed on PET-MAD, no other was distinct and low enough to try in DFT."}}, "r²SCAN+rVV10_structure": {"formula": "O90Hf48Mo55", "cell_A": [[5.221, 0.0, 0.0], [0.0, 15.035, 0.0], [-2.178, -5.459, 31.336]], "only_these_atoms_are_printed": "those from 0.7 Å inside the outermost cations' planes to 3.7 Å outside", "atoms_x_y_z_A": "Mo 0.70 4.56 -2.91; Mo 3.43 3.06 -2.90; Mo 2.14 11.32 -2.85; Mo 4.92 9.99 -2.81; Mo 3.89 0.52 -2.80; Mo 2.44 8.51 -2.71; Mo 1.55 14.27 -2.69; Mo 0.99 1.77 -2.68; Mo 3.02 5.80 -2.64; Mo 4.37 12.62 -2.63; Mo 5.19 7.10 -2.61; O 1.37 9.95 -1.44; O 4.12 8.70 -1.28; O 3.41 14.14 -1.28; O 0.75 3.35 -1.16; O 3.31 4.23 -1.12; O 0.69 13.29 -1.08; Hf 5.08 4.91 -0.07; Hf 5.10 14.98 -0.02; Hf 2.46 2.63 -0.02; Hf 2.49 12.65 -0.02; Hf 2.65 7.54 0.03; Hf 5.14 10.01 0.09; O 0.89 6.59 0.65; Hf 5.07 12.50 17.45; Hf 4.90 2.38 17.46; Hf 2.59 10.06 17.46; Hf 2.39 0.07 17.48; Hf 5.14 7.48 17.48; Hf 2.26 5.17 17.50; Mo 2.19 7.29 19.71; Mo 0.81 0.45 19.79; Mo 5.20 5.81 19.79; Mo 3.20 1.79 19.81; Mo 1.32 12.73 19.83; Mo 3.70 14.09 19.85; Mo 4.02 11.41 19.85; Mo 4.42 8.71 19.87; Mo 1.56 10.05 19.92; Mo 0.46 3.13 19.96; Mo 2.89 4.47 19.99"}}, "polarised_downwards": {"outcome": "It stays polar, with 110% of the bulk's polarisation across its middle.", "between_the_outermost_cation_planes_A": 17.47, "barriers_at_the_bottom_and_top_eV": {"HSE06's edges on r²SCAN+rVV10's line-up": {"for_electrons": [2.81, 2.08], "for_holes": [3.36, 4.1]}, "r²SCAN+rVV10": {"for_electrons": [2.39, 1.65], "for_holes": [2.62, 3.35]}, "PBEsol": {"for_electrons": [2.1, 1.4], "for_holes": [2.32, 3.02]}, "LDA": {"for_electrons": [2.01, 1.32], "for_holes": [2.32, 3.02]}, "RPBE": {"for_electrons": [2.22, 1.52], "for_holes": [2.38, 3.08]}, "TASK": {"for_electrons": [2.88, 2.09], "for_holes": [3.0, 3.79]}, "PBEsol_on_a_finer_k-mesh": {"for_electrons": [2.1, 1.43], "for_holes": [2.32, 3.0]}}, "upward_field_in_the_film_MV_per_cm": {"r²SCAN+rVV10": -4.2, "PBEsol": -4.0, "LDA": -4.0, "RPBE": -4.0, "TASK": -4.5}, "r²SCAN+rVV10_in_the_middle": {"upward_polarisation_of_its_structure_at_no_field_uC_per_cm2": -60.3, "upward_displacement_field_uC_per_cm2": -62.2, "strain_across_the_film_percent": -0.2}, "r²SCAN+rVV10_cation_planes_from_the_bottom": {"height_A": [0.0, 2.47, 4.97, 7.48, 9.99, 12.5, 15.02, 17.47], "cations'_offset_above_their_layer's_anions_A": [null, -0.32, -0.32, -0.32, -0.31, -0.31, -0.3, null], "that_offset_in_the_bulk_A": [-0.29, -0.29, -0.29, -0.29, -0.29, -0.29, -0.29, -0.29], "states_at_the_Fermi_level_per_eV_and_cation": [0.21, 0.0075, 0.00062, 5.1e-05, 7.6e-05, 0.001, 0.012, 0.28], "cations'_mean_Bader_charge_e": [2.28, 2.65, 2.66, 2.66, 2.65, 2.65, 2.65, 2.11]}, "r²SCAN+rVV10_interfaces": {"bottom": {"outermost_cations_to_the_electrode's_first_plane_A": 2.56, "that_plane's_buckling_A": 0.4, "outermost_non-metals'_heights_beyond_those_cations_A": {"O": [0.24, 0.27, 0.42, 0.46, 0.5, 0.84]}, "contacts_from_the_film_to_the_electrode": [{"pair": "O–Mo", "per_nm2": 8.9, "shortest_and_mean_A": [2.06, 2.13]}, {"pair": "Hf–Mo", "per_nm2": 28.0, "shortest_and_mean_A": [2.81, 3.22]}], "Bader_charge_of_the_electrode's_nearer_half_e_per_nm2": -0.23, "outermost_non-metals'_mean_Bader_charges_e": {"O": -1.26}, "search": "PET-MAD relaxed 192 structures, and DFT tried 4. In J/m² over the chosen one they had 0.02, 0.00, 0.07, 0.08 in r²SCAN+rVV10, roughly, and -0.02, 0.00, 0.01, 0.01 on PET-MAD."}, "top": {"outermost_cations_to_the_electrode's_first_plane_A": 2.58, "that_plane's_buckling_A": 0.17, "contacts_from_the_film_to_the_electrode": [{"pair": "Hf–Mo", "per_nm2": 28.0, "shortest_and_mean_A": [2.73, 3.26]}], "Bader_charge_of_the_electrode's_nearer_half_e_per_nm2": -3.48, "search": "Of 192 structures relaxed on PET-MAD, no other was distinct and low enough to try in DFT."}}, "r²SCAN+rVV10_structure": {"formula": "Hf48O90Mo55", "cell_A": [[5.221, 0.0, 0.0], [0.0, 15.035, 0.0], [0.505, -1.651, 31.327]], "only_these_atoms_are_printed": "those from 0.7 Å inside the outermost cations' planes to 3.7 Å outside", "atoms_x_y_z_A": "Mo 4.74 12.08 -2.77; Mo 2.38 10.76 -2.74; Mo 1.32 1.18 -2.61; Mo 0.94 3.92 -2.61; Mo 0.59 6.66 -2.60; Mo 3.49 5.28 -2.57; Mo 3.62 2.52 -2.55; Mo 1.79 13.44 -2.52; Mo 4.27 14.91 -2.44; Mo 0.14 9.51 -2.40; Mo 2.86 7.95 -2.38; O 3.50 3.87 -0.84; O 0.86 4.03 -0.50; O 1.63 13.43 -0.46; O 4.19 14.48 -0.42; O 0.31 9.45 -0.27; O 2.93 8.23 -0.24; Hf 2.24 5.36 -0.05; Hf 4.91 2.53 -0.02; Hf 4.99 12.68 0.01; Hf 2.33 0.22 0.01; Hf 4.87 7.57 0.01; Hf 2.26 10.10 0.04; O 4.34 13.55 16.86; O 1.71 14.32 16.87; Hf 2.60 12.63 17.44; Hf 0.01 10.14 17.44; Hf 2.55 2.64 17.48; Hf 2.59 7.56 17.49; Hf 5.14 5.22 17.49; Hf 5.19 0.22 17.50; Mo 0.50 7.71 19.99; Mo 1.90 14.61 20.01; Mo 3.45 6.31 20.03; Mo 4.74 13.21 20.03; Mo 1.12 4.95 20.05; Mo 3.92 3.60 20.07; Mo 2.82 9.13 20.07; Mo 1.42 2.25 20.07; Mo 4.25 0.93 20.08; Mo 2.35 11.87 20.10; Mo 0.00 10.47 20.15"}}, "notes_on_the_results": {"doubts": ["A finer k-mesh moves one of its differences of energy by 0.21 eV a cell (by 1%), as is shown beside it."]}, "run_times": ["r²SCAN+rVV10 relaxation of the film's bulk crystal in VASP (12 atoms): 678 s on 32 vCPUs (AMD EPYC).", "r²SCAN+rVV10, PBEsol, LDA, RPBE, TASK band edges of the film's bulk crystal in VASP (12 atoms): 100 s on 32 vCPUs (AMD EPYC).", "HSE06 band edges of the film's bulk crystal in VASP (12 atoms): 1,671 s on 32 vCPUs (AMD EPYC).", "r²SCAN+rVV10 Berry phases and PBEsol optical permittivity of the film's bulk crystal in VASP (12 atoms): 1,045 s on 32 vCPUs (AMD EPYC).", "r²SCAN+rVV10 relaxation of an electrode's bulk crystal in VASP (2 atoms): 164 s on 16 vCPUs (AMD EPYC).", "r²SCAN+rVV10 relaxation and single points of a molecule in VASP (2 atoms): 313 s on 16 vCPUs (AMD EPYC).", "search for an interface's structure with the learned potential PET-MAD, 4 runs (121 to 127 atoms): 272 to 804 s each on 32 vCPUs (AMD EPYC, Intel Xeon).", "first relaxation of a capacitor with the learned potential PET-MAD, 10 runs (163 to 199 atoms): 17 to 64 s each on 8 vCPUs (AMD EPYC, Intel Xeon).", "r²SCAN+rVV10 relaxation of a capacitor in VASP, with steps from PET-MAD, 11 runs (163 to 199 atoms): 1,225 to 6,621 s each on 32 vCPUs (AMD EPYC, Intel Xeon).", "r²SCAN+rVV10 single point of a capacitor in VASP, with Bader charges by critic2, 3 runs (193 to 199 atoms): 1,206 to 1,481 s each on 32 vCPUs (AMD EPYC, Intel Xeon).", "PBEsol, LDA, RPBE single points of a capacitor in VASP, 3 runs (193 to 199 atoms): 1,679 to 1,998 s each on 32 vCPUs (AMD EPYC).", "PBEsol single point of a capacitor in VASP, 3 runs (193 to 199 atoms): 893 to 2,459 s each on 32 vCPUs (AMD EPYC, Intel Xeon).", "r²SCAN+rVV10 single point of a capacitor with spin in VASP, 3 runs (193 to 199 atoms): 2,649 to 3,486 s each on 32 vCPUs (AMD EPYC, Intel Xeon).", "TASK single point of a capacitor in VASP, 3 runs (193 to 199 atoms): 1,174 to 1,909 s each on 32 vCPUs (AMD EPYC, Intel Xeon).", "r²SCAN+rVV10 band edges and Berry phase of a crystal that repeats the film's middle in VASP, 3 runs (12 atoms): 72 to 112 s each on 32 vCPUs (AMD EPYC)."]}